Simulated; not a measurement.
{"formula": "Ba2MnI6", "space_group": "P2_1/c", "property": "Bader charges", "method": {"name": "r²SCAN+U+rVV10 (U = 1.7 eV on Mn), with Bader's analysis of the density", "program": "our DFT code", "known_error": "In our tests on over 100 crystals, our DFT code's and VASP's mean charges of an element differed by 0.01 e in the median, and by about 0.3 e at most, in perchlorates, where our DFT code's match a calculation with all the electrons."}, "notes": ["A Bader charge is not an oxidation state: in a salt it's usually smaller, and in an alloy it also counts how the atoms share the space.", "Our own script averages the atoms' charges, and gives any maximum of the density on a bond between two like atoms of a non-metal or metalloid to those atoms.", "The values leave out spin–orbit coupling.", "The remaining notes are on the crystal's structure and ground state.", "In our tests on five chlorides and bromides, the gap in r²SCAN with a U was up to 1.5 eV too narrow.", "With spin–orbit coupling a gap in r²SCAN+U+rVV10 is usually too narrow, so it needn't be nearer the real one than the gap without.", "r²SCAN+U+rVV10 can choose the wrong magnetic order, or give one to a crystal that really has none."], "caution": "The crystal's structure or ground state is in some doubt; see the notes after the results.", "values": {"mean_charges_e": {"Ba": 1.52, "Mn": 1.21, "I": -0.71}, "mean_basin_volumes_Å3": {"Ba": 28.4, "Mn": 13.7, "I": 48.1}}, "structure": {"cell": {"a": 7.507, "b": 8.805, "c": 13.117, "beta": 124.05}, "sites": [["Ba", "4e", 0.29, 0.1099, 0.7448], ["Mn", "2a", 0, 0, 0], ["I", "4e", 0.1512, 0.019, 0.2542], ["I", "4e", 0.2126, 0.6971, 0.0503], ["I", "4e", 0.3781, 0.1701, 0.0506]], "relaxed_in": "r²SCAN+U+rVV10 (U = 1.7 eV on Mn)", "starting_structure": "a calculated one from the Alexandria database"}, "ground_state": {"method": "r²SCAN+U+rVV10", "program": "our DFT code", "energy_above_hull_meV_per_atom": 3, "magnetic_order": "antiferromagnetic"}, "notes_on_the_results": {"notes": ["The remaining notes are on the crystal's structure and ground state.", "The spins lie 7.5 Å or more apart and hardly couple, so they would be paramagnetic at all but the lowest temperatures.", "The ground state's band edges weren't searched for again with spin–orbit coupling, so its gap with that may be too wide."]}, "run_times": {"this_property": ["Our DFT code, r²SCAN+U+rVV10 single point with Bader charges (18 atoms, 60 k-points, spin-polarised): 3.3 min on 16 vCPUs (Intel Xeon)."]}}